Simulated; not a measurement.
{"formula": "GaCr3VSe8", "space_group": "R3m", "property": "plasma frequency and Fermi velocity", "method": {"name": "r²SCAN", "program": "The DFT code and BoltzTraP2 26.3.1", "known_error": "In our tests on 28 metals, its plasma frequencies missed the measured ones by 13% in the median and were mostly too high, most of all in the magnets Fe and FeSn, at 1.7 and 2.6 times the measured."}, "notes": ["BoltzTraP2 interpolated the bands from 231 irreducible k-points. The sums over the Fermi surface are at 300 K, without spin–orbit coupling. The plasma frequency is Drude's, unscreened. All electrons are taken to have one mean free path λ, which isn't calculated. Correlations that make electrons heavier are left out.", "These are the figures of the magnetic order that is given, and can change much with that order.", "The remaining notes are on the crystal's structure and ground state.", "Without a U, r²SCAN can turn an insulating sulfide or selenide with moments into a metal, as r²SCAN did GaV₄S₈ in our tests, though most such metals had no gap in HSE06 either.", "r²SCAN can give a metal moments that are too large, or that the real one lacks, and can choose the wrong order."], "caution": "The crystal's structure or ground state is in some doubt; see the notes after the results.", "structure": {"cell": {"a": 7.368, "c": 17.871}, "sites": [["Ga", "3a", 0, 0, 0], ["Cr", "9b", 0.1573, 0.8427, 0.4585], ["V", "3a", 0, 0, 0.6046], ["Se", "3a", 0, 0, 0.3775], ["Se", "3a", 0, 0, 0.8647], ["Se", "9b", 0.1518, 0.8482, 0.708], ["Se", "9b", 0.1684, 0.8316, 0.2035]], "relaxed_in": "r²SCAN", "starting_structure": "a calculated one from the Materials Project"}, "values": {"plasma_frequency_eV": 0.55, "rms_fermi_velocity_1e5_m_per_s": 0.97, "resistivity_times_mean_free_path_1e-16_ohm_m2": 179, "lowest_plasma_frequency_eV": 0.53, "highest_plasma_frequency_eV": 0.58, "resistivity_times_mean_free_path_along_best_axis_1e-16_ohm_m2": 150, "resistivity_times_mean_free_path_along_worst_axis_1e-16_ohm_m2": 198, "spin_polarisation_of_current_percent": 67}, "ground_state": {"method": "r²SCAN", "program": "dft", "energy_above_hull_meV_per_atom": 10, "magnetic_order": "ferromagnetic"}, "notes_on_the_results": {"notes": ["The plasma frequency is 0.53 eV in the ab plane and 0.58 along c, with a root mean square of 0.55.", "The resistivity times λ is 198 × 10⁻¹⁶ Ω m² in the ab plane and 150 along c, with a harmonic mean of 179.", "The mean plasma frequency is 0.50 eV for the majority spin and 0.22 eV for the minority spin, which add in squares. In these sums the two spins have 0.27 and 0.00 states per eV and atom. With one relaxation time, the current's spin polarisation is 67%, in favour of the majority spin.", "The remaining notes are on the crystal's structure and ground state.", "The gap depends on the magnetic order: on the k-points of the final runs in r²SCAN, an order with opposed spins at +12.8 meV per Cr or V atom has a gap of about 0.4 eV, where the given order has none.", "The V ions lie on a symmetry axis and, by a rough count from the net moment, may have their d level partly filled, and no run started from a Jahn–Teller distortion that alternates from ion to ion. So r²SCAN could have missed a gap that needs such a distortion, or an order of the orbitals or charges."]}, "run_times": {"this_property": ["r²SCAN single point with band energies, 5 runs (13 atoms, 400 k-points, spin-polarised): from 44 s (bands at 44 k-points) to 2.6 min (bands at 320 k-points) on 16 vCPUs (AMD EPYC), summing to 7.7 min.", "BoltzTraP2, band interpolation and Boltzmann transport, 3 runs (13 atoms): from 3 s (4 bands, 44 irreducible k-points) to 3 s (5 bands, 231 irreducible k-points) on 4 vCPUs (AMD EPYC), summing to 9 s.", "Together these used 2.1 vCPU-hours."]}}